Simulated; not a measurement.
{"formula": "CrNi5Pt6", "space_group": "Immm", "property": "plasma frequency and Fermi velocity", "method": {"name": "r²SCAN", "program": "The DFT code and BoltzTraP2 26.3.1", "known_error": "In our tests on 28 metals, its plasma frequencies missed the measured ones by 13% in the median and were mostly too high, most of all in the magnets Fe and FeSn, at 1.7 and 2.6 times the measured."}, "notes": ["The sums over the Fermi surface are at 300 K, without spin–orbit coupling. The plasma frequency is Drude's, unscreened. All electrons are taken to have one mean free path λ, which isn't calculated. Correlations that make electrons heavier are left out.", "These are the figures of the magnetic order that is given, and can change much with that order.", "The remaining notes are on the crystal's structure and ground state.", "r²SCAN puts the magnetic metals Cr, Fe and Co too low in energy beside many of their compounds, so one that has been made can seem unstable, most of all where that element is among its competing phases.", "r²SCAN can give a metal moments that are too large, or that the real one lacks, and can choose the wrong order."], "caution": "Some of these results are doubtful; see the notes after them.", "values": {"plasma_frequency_eV": 5.55, "rms_fermi_velocity_1e5_m_per_s": 3.84, "resistivity_times_mean_free_path_1e-16_ohm_m2": 7.45, "lowest_plasma_frequency_eV": 5.46, "highest_plasma_frequency_eV": 5.62, "resistivity_times_mean_free_path_along_best_axis_1e-16_ohm_m2": 7.44, "resistivity_times_mean_free_path_along_worst_axis_1e-16_ohm_m2": 7.47, "spin_polarisation_of_current_percent": 1}, "structure": {"cell": {"a": 3.837, "b": 7.21, "c": 11.536}, "sites": [["Cr", "2a", 0, 0, 0], ["Ni", "2d", 0.5, 0, 0.5], ["Ni", "4i", 0, 0, 0.331], ["Ni", "4j", 0.5, 0, 0.1653], ["Pt", "4h", 0, 0.2449, 0.5], ["Pt", "8l", 0, 0.2526, 0.1673]], "relaxed_in": "r²SCAN", "starting_structure": "a calculated one from the Alexandria database"}, "ground_state": {"method": "r²SCAN", "program": "dft", "energy_above_hull_meV_per_atom": 10, "magnetic_order": "ferrimagnetic"}, "notes_on_the_results": {"notes": ["The plasma frequency is 5.62 eV along a, 5.57 along c and 5.46 along b, with a root mean square of 5.55.", "The resistivity times λ is 7.44 × 10⁻¹⁶ Ω m² along a, 7.44 along c and 7.47 along b, with a harmonic mean of 7.45.", "The mean plasma frequency is 3.94 eV for the majority spin and 3.91 eV for the minority spin, which add in squares. In these sums the two spins have 0.17 and 0.90 states per eV and atom, with root-mean-square velocities of 6.90 and 2.94 × 10⁵ m/s. With one relaxation time, the current's spin polarisation is 1%, in favour of the majority spin.", "A check of the slopes at some points suggests that the interpolation makes the plasma frequency about 4% too low."]}, "run_times": {"this_property": ["r²SCAN single point with band energies, 61 runs (12 atoms, 540 k-points, spin-polarised): from 26 s (bands at 302 k-points) to 3.3 min (bands at 355 k-points) on 16 vCPUs, summing to 64 min.", "BoltzTraP2, band interpolation and Boltzmann transport, 4 runs (12 atoms): from 17 s (22 bands, 98 irreducible k-points) to 35 s (22 bands, 1,513 irreducible k-points) on 4 vCPUs (AMD EPYC), summing to 93 s.", "BoltzTraP2, band interpolation and Boltzmann transport, 2 runs (12 atoms): 71 s (22 bands, 4,246 irreducible k-points) and 11 min (23 bands, 12,423 irreducible k-points) on 32 vCPUs (Intel Xeon).", "Together these used 24 vCPU-hours."]}}